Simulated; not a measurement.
{"formula": "CoO2", "space_group": "P-3m1", "property": "orbital make-up of the electronic states", "method": {"name": "r²SCAN+U+rVV10 (U = 2.3 eV on Co), with Löwdin's projections of the states", "program": "our DFT code", "known_error": "In our tests on eleven compounds of Cr to Ni, VASP's U, which acts on other orbitals than our DFT code's, gave the d states 1 to 9 points more of the valence edge, in one made the lowest empty state another band's, and moved the d states' centre up by up to 0.4 eV and the anion's p down by up to 0.6 in the five where those were compared, while another choice of orbitals often changes a share by 10 to 60% of itself."}, "notes": ["Our DFT code projects the states on free atoms' orbitals, made orthogonal by Löwdin's method, and our own script averages over energy, so counts and shares are approximate.", "A shell's centre is the mean energy of the middle 80% of its filled states, over all its element's atoms, and its marks are the means around their 10% and 90% points. Its count includes its share of the bonds, so a formally empty shell has one too.", "What a shell has below the lowest energy that is counted, as in the 2s bands of N, O and F, is left out, so its count can be short.", "Energies are from the valence-band top, and states are counted down to −12 eV. A shell may have gaps between its marks, so its centre is a mean and needn't be a level. Weight in a distant band can pull a mark far out, and the centre too.", "The U lowers the filled states of the shell that it acts on and raises the empty ones, so these figures depend on its size.", "The shares of the highest filled and the lowest empty state are means over any states that are degenerate with them. Those within 0.3 eV can differ, since a flatter band nearby can outweigh that state.", "The rest of the states lies in shells that aren't named, such as most elements' outer s, or in no orbital, as between the atoms. Most metals' empty p shells aren't projected on, so their neighbours' counts and shares take in part of that weight.", "The remaining notes are on the crystal's structure and ground state.", "A real form can lie above another if it is made at high pressure or temperature. DFT can also misrank two forms, as r²SCAN puts rutile above anatase, and hcp Co above bcc.", "In our tests on oxides, the gap in r²SCAN with a U missed measured ones by 0.5 eV on average, and was about as often too wide as too narrow.", "r²SCAN+U+rVV10 can choose the wrong magnetic order, or give one to a crystal that really has none."], "caution": "The crystal's structure or ground state is in some doubt; see the notes after the results.", "values": {"filled_shells": {"Co 3d": {"electrons_per_atom": 6.9, "centre_eV": -3.62, "lower_mark_eV": -6.1, "upper_mark_eV": -1.1}, "O 2p": {"electrons_per_atom": 4.8, "centre_eV": -3.1, "lower_mark_eV": -5.9, "upper_mark_eV": -0.7}}, "shares_within_0.3_eV_of_the_valence_band_top_percent": {"O 2p": 82, "Co 3d": 16, "the rest": 1}, "shares_within_0.3_eV_of_the_conduction_band_bottom_percent": {"Co 3d": 84, "O 2p": 14, "the rest": 2}, "shares_of_the_highest_filled_state_percent": {"O 2p": 89, "Co 3d": 10, "the rest": 1}, "shares_of_the_lowest_empty_state_percent": {"Co 3d": 93, "O 2p": 6, "the rest": 2}}, "structure": {"cell": {"a": 2.803, "c": 4.345}, "sites": [["Co", "1a", 0, 0, 0], ["O", "2d", "1/3", "2/3", 0.2145]], "relaxed_in": "r²SCAN+U+rVV10 (U = 2.3 eV on Co)", "starting_structure": "a calculated one from the Materials Project"}, "ground_state": {"method": "r²SCAN+U+rVV10", "program": "our DFT code", "energy_above_hull_meV_per_atom": 201, "magnetic_order": "antiferromagnetic", "kind_of_order_is_decided_in_this_method": false}, "notes_on_the_results": {"notes": ["The remaining notes are on the crystal's structure and ground state.", "Another structure of this formula, one from our own calculations in space group Pnnm, lies 86 meV per atom below the crystal.", "The magnetic order is undecided, since the states that were compared may fill their orbitals differently.", "In its magnetic order, a distortion strains the crystal by up to 0.9%, which is averaged out in the structure that is given.", "The electrons with a U may settle in several states, and this is the lowest that a search found in this cell."]}, "run_times": {"this_property": ["Our DFT code, r²SCAN+U+rVV10 single point with density of states (6 atoms, 600 k-points, 5,733-point k-mesh for the density of states, spin-polarised): 27 s on 16 vCPUs (AMD EPYC)."]}}